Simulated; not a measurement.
{"title": "Surface group's replacement, on α-cristobalite SiO₂(101) with 4.9 single silanols per nm²: NH₃ replaces a surface OH with NH₂, releasing H₂O", "sort": "surface group's replacement", "process": "Steps of this sort occur in a surface's treatment before or during atomic layer deposition. These molecules and this surface are one of many combinations that were calculated for comparison, and need not be a working process.", "equation": "OH* + NH₃ → NH₂* + H₂O", "notation": "A star marks what is bound to the surface.", "surface": "α-cristobalite SiO₂(101) with 4.9 single silanols per nm²", "molecules": ["NH₃, ammonia", "H₂O, water"], "series": [{"series": "on several surfaces: NH₃ replaces a surface OH with NH₂, releasing H₂O", "what_changes": "the surface", "here": "α-cristobalite SiO₂(101) with 4.9 single silanols per nm²"}, {"series": "on α-cristobalite SiO₂(101) with 4.9 single silanols per nm²: HY replaces a surface OH with Y, releasing H₂O", "what_changes": "the molecule HY", "here": "NH₃"}], "method": {"slab": "The slab was cut from the bulk crystal, with two sheets of tetrahedra. Its lowest layers are held at the bulk's places, and their cut bonds are capped with H. Its top was annealed with the learned potential PET-MAD-S 1.6, and r²SCAN+rVV10 then chose among several forms. The cell has r²SCAN+rVV10's own lattice constants. For this record DFT relaxed all but the 40 held atoms of the slab's 112 (Si₃₂H₁₆O₆₄), in a periodic cell of 12.86 by 12.86 Å at 99° (1.63 nm²) that is 22.5 Å high. Any DFT that went into making the slab beforehand, as for its lattice constants, was done in our DFT code, another plane-wave PAW code.", "dft": "Plane-wave PAW DFT in VASP 6.6.1, with a cutoff of 500 eV, the Γ point alone, Gaussian smearing of 0.01 eV and a dipole correction. Each gas is one molecule in a box, at the same cutoff. The PAW datasets are VASP's H_GW, N_GW_new, O_GW_new and Si, whose projectors are applied in real space on slabs. Structures were converged on r²SCAN+rVV10's own forces, to 0.03 eV/Å unless a doubt says otherwise, by our optimiser, in which a learned potential only chooses the next point. Each energy is then a single point from a fresh start, with its total moment held at a whole number. Where a closed shell on a slab had orbitals that polarise easily, or a narrow gap, a start with opposed moments was tried too, and a triplet if that won, if the gap was narrow or, in r²SCAN+rVV10, if one atom had filled and empty levels close together. A molecule with a small gap was tried at other total moments. Other methods began from r²SCAN+rVV10's moments, and on a slab kept an open shell's total. The lowest state is given, and that search can miss a lower one. The values in HSE06-D3(BJ), rev-vdW-DF2 and RPBE are such single points on r²SCAN+rVV10's structures, and not those methods' own minima or saddles. RPBE has no dispersion term, so can put a state that dispersion binds, as it does a large adsorbed molecule, far too high. Short launches in RPBE start each run, seed its spins, and print the charges of r²SCAN+rVV10's orbitals, which they then hold still. Their energies and forces, of which VASP can warn, aren't used.", "search": "Paths were searched with the potential PET-MAD (PET-MAD-S 1.6, learned from r²SCAN without spin), with D3(BJ) added. From 4 choices of reacting atoms it relaxed 203 poses with the bonds half made, tried to climb from 17 of them to saddles, and drove the bonds from 20 other starts, and found 27 paths, repeats included. The choices were of these sorts: in place of an OH bonded to one Si, with the molecule's hydrogen going straight to the OH; in place of an OH bonded to one Si, with the molecule's proton passed on by an OH bonded to one Si. A second learned potential made 129 further searches for saddles and relaxed 200 poses of the adsorbed gas. 8 of the lowest paths were then tried in DFT. The record gives one that runs downhill from the gas if there is one, and otherwise the lowest, preferring those without side reactions. Each saddle has a negative curvature in DFT, and was followed down on both sides. A lower path, or another reaction altogether, may exist. Any barrier between the gas and the path's start wasn't searched for in DFT.", "clusters": "A value “on a cluster” is the slab's in HSE06-D3(BJ), plus the named method's less HSE06-D3(BJ)'s on H7NO4Si, which is cut from each structure around the reacting atoms, with H on its 3 cut bonds. A gas is its own cluster. Those runs are PySCF's, all-electron and scalar-relativistic (X2C), with density fitting and no counterpoise correction. The functionals are in x2c-TZVPPall with added diffuse functions, and the VV10 and rVV10 terms are evaluated on densities that were converged without them. CCSD(T) is on restricted Hartree–Fock orbitals in x2c-TZVPPall, with a frozen core, and without the empty natural orbitals that MP2 and HSE06 hardly fill. MP2 adds those orbitals and the step to x2c-QZVPPall with diffuse functions, without extrapolating. Whatever the cluster leaves out, such as most of a molecule's binding by dispersion, stays the hybrid's. As a test of the cut, the change from r²SCAN+rVV10 to HSE06-D3(BJ) in the barrier differs by 0.01 eV between cluster and slab, or 1% of that value. In six other cases, ωB97M-V's values on a cluster lay a mean 0.07 eV (6%) from its values on the whole slab in our DFT code, mostly binding more, and 0.19 eV (25%) for one adsorption.", "zero_point_terms": "They are harmonic, from the vibrations of 10 atoms at and around the reacting bonds, with all the others held. Each is for r²SCAN+rVV10's own states, and needn't suit a method whose value is between others. DFT's are from central differences of 0.03 Å, which soften the turning of an X–H, so that a free H₂'s or HF's reads up to about 200i cm⁻¹. "}, "known_errors": ["This sort of step hasn't been checked against measurements. Where 17 of our saddles' energies from the gas were set against experiments, mostly for small molecules on silicon and metals, r²SCAN+rVV10 was off by 0.38 eV on average (70% of their mean size), and too low in 16. On the same structures the error was 0.30 eV (55%) in rev-vdW-DF2, 0.28 eV (51%) in RPBE. These checks, and any counts of repeated searches, are from calculations in our DFT code, another code. On our DFT code's structures for 81 cases, VASP's barriers and energies differed from that code's by a mean 0.016 eV in r²SCAN+rVV10 (1.4% of their mean size), by 0.009 eV or less in HSE06-D3(BJ) and RPBE (under 1%), and by 0.031 eV in rev-vdW-DF2 (3%). In the 38 quickest of 64 cases that were repeated whole, r²SCAN+rVV10's values differed by a median 0.013 eV (1%). But three of those searches ended with another path or site, and had values up to fourfold, or 1.5 eV, apart.", "In 97 random steps of this kind, searched with one potential, a second search with twice the tries found a path more than 0.1 eV lower, or one with no barrier, in 16, where barriers averaged 0.9 eV. Three slower ones hadn't ended, and neither search can find a mechanism that wasn't among its routes.", "In our DFT code, a finer k-mesh moved barriers and reaction energies by under 0.01 eV on average (under 1%), and by 0.17 eV at most.", "Energies are electronic ones, extrapolated to no smearing, with no zero-point, thermal or entropy terms and no spin–orbit coupling. They hold for this slab and coverage, and the slab's size wasn't varied for this case."], "doubts": ["Some of these results are doubtful; see the notes after them."], "reacting_bonds": {"site_and_mechanism": "in place of an OH bonded to one Si, with the molecule's hydrogen going straight to the OH", "bonds_to_form": ["H114–O98", "Si74–N113"], "bonds_to_break": ["N113–H114", "Si74–O98"]}, "outcome": "One saddle was found on the path.", "values": [{"quantity": "barrier", "definition": "The energy of the saddle less that of the adsorbed complex. The path itself starts 0.89 eV above the latter, and no barrier between those two was calculated.", "eV": {"r²SCAN+rVV10": 1.7, "CCSD(T) on a cluster": 1.9, "HSE06-D3(BJ)": 1.76, "rev-vdW-DF2": 1.65, "RPBE": 2.09, "ωB97M-V on a cluster": 1.8}, "agreement": "The slab's 3 methods with dispersion span 0.11 eV, or 6% of r²SCAN+rVV10's value.", "zero_point_term_to_add_eV": {"r²SCAN+rVV10": -0.01}}, {"quantity": "saddle's energy from the gas", "definition": "The energy of the saddle less that of the reactants apart. It's negative where the saddle lies below the gas's level.", "eV": {"r²SCAN+rVV10": 0.97, "CCSD(T) on a cluster": 1.2, "HSE06-D3(BJ)": 1.05, "rev-vdW-DF2": 0.95, "RPBE": 1.66, "ωB97M-V on a cluster": 1.1}, "agreement": "The slab's 3 methods with dispersion agree on the sign, and span 0.10 eV, or 10% of r²SCAN+rVV10's value. RPBE, without dispersion, has the same sign as r²SCAN+rVV10.", "zero_point_term_to_add_eV": {"r²SCAN+rVV10": 0.08}}, {"quantity": "reverse barrier", "definition": "The energy of the saddle less that of the path's end.", "eV": {"r²SCAN+rVV10": 1.26, "CCSD(T) on a cluster": 1.44, "HSE06-D3(BJ)": 1.37, "rev-vdW-DF2": 1.23, "RPBE": 1.59, "ωB97M-V on a cluster": 1.36}, "agreement": "The slab's 3 methods with dispersion span 0.14 eV, or 11% of r²SCAN+rVV10's value.", "zero_point_term_to_add_eV": {"r²SCAN+rVV10": -0.01}}, {"quantity": "adsorption energy", "definition": "The energy of the adsorbed complex less that of the reactants apart. It's negative where the gas binds, before it reacts. Only places near the reacting sites were searched.", "eV": {"r²SCAN+rVV10": -0.73, "CCSD(T) on a cluster": -0.7, "HSE06-D3(BJ)": -0.71, "rev-vdW-DF2": -0.7, "RPBE": -0.43, "ωB97M-V on a cluster": -0.7}, "agreement": "The slab's 3 methods with dispersion agree on the sign, and span 0.03 eV, or 4% of r²SCAN+rVV10's value. RPBE, without dispersion, has the same sign as r²SCAN+rVV10.", "zero_point_term_to_add_eV": {"r²SCAN+rVV10": 0.09}}, {"quantity": "reaction energy", "definition": "The energy of the products apart less that of the reactants apart. It's negative where the step releases energy. The surface after was relaxed from this path's end, and may not be in its lowest form.", "eV": {"r²SCAN+rVV10": 0.47, "CCSD(T) on a cluster": 0.43, "HSE06-D3(BJ)": 0.39, "rev-vdW-DF2": 0.43, "RPBE": 0.47, "ωB97M-V on a cluster": 0.42}, "agreement": "The slab's 3 methods with dispersion agree on the sign, and span 0.08 eV, or 17% of r²SCAN+rVV10's value. RPBE, without dispersion, has the same sign as r²SCAN+rVV10.", "zero_point_term_to_add_eV": {"r²SCAN+rVV10": -0.02}}, {"quantity": "reaction energy to the lowest product found", "definition": "The same equation's energy, to the lowest product of a separate search over sites and conformers, which a learned potential proposed and DFT relaxed. No path to that product was calculated. This case's series take this value. Its route or site, before it relaxed: in place of an OH bonded to one Si, with the molecule's proton passed on by an OH bonded to one Si. In it Si81 is bonded to O57, O85, O78 and N113; O98 is bonded to H114 and Si74; N113 is bonded to H116, H115 and Si81; H114 is bonded to O98.", "eV": {"r²SCAN+rVV10": 0.41, "HSE06-D3(BJ)": 0.34, "rev-vdW-DF2": 0.35, "RPBE": 0.42}, "agreement": "The slab's 3 methods with dispersion agree on the sign, and span 0.07 eV, or 17% of r²SCAN+rVV10's value. RPBE, without dispersion, has the same sign as r²SCAN+rVV10."}, {"quantity": "reaction energy before anything leaves", "definition": "The energy of the path's end less that of the reactants apart.", "eV": {"r²SCAN+rVV10": -0.29, "CCSD(T) on a cluster": -0.24, "HSE06-D3(BJ)": -0.33, "rev-vdW-DF2": -0.28, "RPBE": 0.07, "ωB97M-V on a cluster": -0.26}, "agreement": "The slab's 3 methods with dispersion agree on the sign, and span 0.05 eV, or 17% of r²SCAN+rVV10's value. RPBE, without dispersion, has the opposite sign to r²SCAN+rVV10.", "zero_point_term_to_add_eV": {"r²SCAN+rVV10": 0.08}}, {"quantity": "desorption energy of what leaves", "definition": "The energy of the products apart less that of the path's end. It includes the surface's relaxation afterwards, and no barrier to it was searched for.", "eV": {"r²SCAN+rVV10": 0.76, "CCSD(T) on a cluster": 0.66, "HSE06-D3(BJ)": 0.72, "rev-vdW-DF2": 0.71, "RPBE": 0.4, "ωB97M-V on a cluster": 0.68}, "agreement": "The slab's 3 methods with dispersion agree on the sign, and span 0.05 eV, or 7% of r²SCAN+rVV10's value. RPBE, without dispersion, has the same sign as r²SCAN+rVV10.", "zero_point_term_to_add_eV": {"r²SCAN+rVV10": -0.1}}], "rate_constants": {"about": "log₁₀ of rates in s⁻¹ over one saddle at one site, by harmonic transition-state theory. Each takes its method's energies, and r²SCAN+rVV10's quantum vibrations of the atoms that the zero-point terms cover, with those under 50 cm⁻¹ raised to that. The spread is that of the methods with dispersion. It isn't the whole error, since tunnelling, other paths, anharmonic motion and the other atoms' entropy are left out. None is given where a barrier is too low for the theory, or from a molecule that the method binds by under 3kT. They haven't been checked against measurements, and aren't rates of growth or etching.", "tables": [{"of": "From the gas over the saddle. It's for a free site and an ideal gas at 1 Torr, and holds while adsorbed molecules mostly desorb again. None is given where they would mostly fill the site.", "rates": [{"celsius": 100, "log10_per_second": {"r²SCAN+rVV10": -12.3, "CCSD(T) on a cluster": -15.3, "HSE06-D3(BJ)": -13.3, "rev-vdW-DF2": -12.0, "RPBE": -21.5, "ωB97M-V on a cluster": -14.0}, "spread_in_decades": 3.3}, {"celsius": 200, "log10_per_second": {"r²SCAN+rVV10": -9.4, "CCSD(T) on a cluster": -11.8, "HSE06-D3(BJ)": -10.2, "rev-vdW-DF2": -9.1, "RPBE": -16.7, "ωB97M-V on a cluster": -10.7}, "spread_in_decades": 2.7}, {"celsius": 300, "log10_per_second": {"r²SCAN+rVV10": -7.5, "CCSD(T) on a cluster": -9.5, "HSE06-D3(BJ)": -8.2, "rev-vdW-DF2": -7.3, "RPBE": -13.5, "ωB97M-V on a cluster": -8.6}, "spread_in_decades": 2.2}, {"celsius": 400, "log10_per_second": {"r²SCAN+rVV10": -6.1, "CCSD(T) on a cluster": -7.8, "HSE06-D3(BJ)": -6.7, "rev-vdW-DF2": -6.0, "RPBE": -11.3, "ωB97M-V on a cluster": -7.1}, "spread_in_decades": 1.8}]}, {"of": "From the adsorbed complex over the saddle. The molecule can desorb instead, so this doesn't rank gases by how readily they react.", "rates": [{"celsius": 100, "log10_per_second": {"r²SCAN+rVV10": -11.4, "CCSD(T) on a cluster": -14.1, "HSE06-D3(BJ)": -12.1, "rev-vdW-DF2": -10.6, "RPBE": -16.5, "ωB97M-V on a cluster": -12.7}, "spread_in_decades": 3.5}, {"celsius": 200, "log10_per_second": {"r²SCAN+rVV10": -6.6, "CCSD(T) on a cluster": -8.8, "HSE06-D3(BJ)": -7.2, "rev-vdW-DF2": -6.1, "RPBE": -10.7, "ωB97M-V on a cluster": -7.7}, "spread_in_decades": 2.7}, {"celsius": 300, "log10_per_second": {"r²SCAN+rVV10": -3.6, "CCSD(T) on a cluster": -5.3, "HSE06-D3(BJ)": -4.1, "rev-vdW-DF2": -3.1, "RPBE": -6.9, "ωB97M-V on a cluster": -4.4}, "spread_in_decades": 2.2}, {"celsius": 400, "log10_per_second": {"r²SCAN+rVV10": -1.4, "CCSD(T) on a cluster": -2.9, "HSE06-D3(BJ)": -1.8, "rev-vdW-DF2": -1.0, "RPBE": -4.3, "ωB97M-V on a cluster": -2.2}, "spread_in_decades": 1.9}]}, {"of": "Backwards from the path's end over the saddle. The molecule can desorb instead, so this doesn't rank gases by how readily they react.", "rates": [{"celsius": 100, "log10_per_second": {"r²SCAN+rVV10": -4.7, "CCSD(T) on a cluster": -7.0, "HSE06-D3(BJ)": -6.2, "rev-vdW-DF2": -4.2, "RPBE": -9.1, "ωB97M-V on a cluster": -6.0}, "spread_in_decades": 2.8}, {"celsius": 200, "log10_per_second": {"r²SCAN+rVV10": -1.1, "CCSD(T) on a cluster": -3.0, "HSE06-D3(BJ)": -2.3, "rev-vdW-DF2": -0.8, "RPBE": -4.6, "ωB97M-V on a cluster": -2.2}, "spread_in_decades": 2.2}, {"celsius": 300, "log10_per_second": {"r²SCAN+rVV10": 1.2, "CCSD(T) on a cluster": -0.4, "HSE06-D3(BJ)": 0.2, "rev-vdW-DF2": 1.5, "RPBE": -1.7, "ωB97M-V on a cluster": 0.3}, "spread_in_decades": 1.9}, {"celsius": 400, "log10_per_second": {"r²SCAN+rVV10": 2.8, "CCSD(T) on a cluster": 1.5, "HSE06-D3(BJ)": 1.9, "rev-vdW-DF2": 3.0, "RPBE": 0.3, "ωB97M-V on a cluster": 2.1}, "spread_in_decades": 1.5}]}]}, "notes": ["HSE06-D3(BJ)'s exact exchange is on VASP's coarser grid (PRECFOCK = Fast). "], "states": {"about": "All of these are r²SCAN+rVV10's, unless a key names another method. An atom's number is its place in the cell, and a bonded neighbour is any atom within about 1.3 times the sum of the covalent radii, which at a saddle can be a mere contact. Energies count from the surface before the step, with any arriving gas far away. An imaginary wavenumber is from DFT's curvature along a direction that the optimiser's model gave, so its size is roughly a lower limit. Stiff vibrations are the harmonic ones above 1300 cm⁻¹, of the atoms around the reacting bonds alone. A slab's gap and edges are those of the whole thin slab at its k-points, surface states and underside included, so they aren't the material's own. Where a molecule has no bound empty level, its LUMO is a state of its box. The dipole is the whole cell's, and is positive where its positive end is on top. Bader's charges are from VASP's smooth valence density, in basins that critic2 found, and in tests lay up to 0.23 e from those of our DFT code (about 6% of Si's, and 10% of H's). ", "in_order": [{"state": "the surface before the step", "is": "a minimum", "lengths_Å": {"Si74–O98": 1.63}, "stiff_vibrations_per_cm": [3705], "bonded_neighbours_Å": {"Si74": "O67 1.61, O69 1.61, O50 1.63, O98 1.63", "O98": "H102 0.97, Si74 1.63"}, "bader_charges_e": {"Si74": 3.25, "O98": -1.48}, "gap_eV": {"r²SCAN+rVV10": 6.71, "HSE06-D3(BJ)": 7.75}, "band_edges_from_the_vacuum_eV": {"r²SCAN+rVV10": {"highest_filled": -8.31, "lowest_empty": -1.6}, "HSE06-D3(BJ)": {"highest_filled": -9.19, "lowest_empty": -1.44}}, "dipole_e_Å": -0.1}, {"state": "the arriving gas", "is": "a molecule of NH₃", "lengths_Å": {"N113–H114": 1.01}, "stiff_vibrations_per_cm": [1663, 1665, 3449, 3570, 3574], "bonded_neighbours_Å": {"N113": "H115 1.01, H114 1.01, H116 1.01", "H114": "N113 1.01"}, "bader_charges_e": {"N113": -1.23, "H114": 0.41}, "homo_lumo_gap_eV": {"r²SCAN+rVV10": 6.21, "HSE06-D3(BJ)": 6.75}}, {"state": "the adsorbed complex", "is": "a minimum off the path, the lowest that was found with the gas whole, which may lie at another site", "energy_eV": -0.73, "lengths_Å": {"N113–H114": 1.02, "N113–H110": 1.62, "H114–O105": 2.19}, "stiff_vibrations_per_cm": [1650, 1665, 3408, 3515, 3556, 3760], "bonded_neighbours_Å": {"O105": "H109 0.97, Si81 1.63", "H110": "O106 1.03", "N113": "H116 1.02, H115 1.02, H114 1.02", "H114": "N113 1.02"}, "bader_charges_e": {"O105": -1.5, "H110": 0.67, "N113": -1.27, "H114": 0.48, "sum over the atoms from the gas": 0.09}, "gap_eV": {"r²SCAN+rVV10": 6.39, "HSE06-D3(BJ)": 7.33}, "dipole_e_Å": 0.26}, {"state": "the path's start", "is": "a minimum", "energy_eV": 0.16, "lengths_Å": {"H114–O98": 2.21, "Si74–N113": 1.98, "N113–H114": 1.02, "Si74–O98": 1.73}}, {"state": "the saddle", "is": "a saddle", "energy_eV": 0.97, "lengths_Å": {"H114–O98": 1.5, "Si74–N113": 1.83, "N113–H114": 1.09, "Si74–O98": 2.44}, "angles_deg": {"N113–H114–O98": 132, "Si74–O98–H114": 64, "H114–N113–Si74": 97, "O98–Si74–N113": 66}, "imaginary_wavenumber_per_cm": 264, "stiff_vibrations_per_cm": [1574, 1660, 2491, 3231, 3503, 3813], "bonded_neighbours_Å": {"Si74": "O50 1.60, O67 1.61, O69 1.63, N113 1.83", "O98": "H102 0.96", "N113": "H115 1.02, H116 1.03, H114 1.09, Si74 1.83", "H114": "N113 1.09"}, "bader_charges_e": {"Si74": 3.21, "O98": -1.33, "N113": -1.59, "H114": 0.58}, "gap_eV": {"r²SCAN+rVV10": 5.44, "HSE06-D3(BJ)": 6.42}, "dipole_e_Å": 0.07}, {"state": "the path's end", "is": "a minimum", "energy_eV": -0.29, "lengths_Å": {"H114–O98": 1.0, "Si74–N113": 1.73, "N113–H114": 1.78, "Si74–O98": 4.01}, "stiff_vibrations_per_cm": [1589, 1664, 3038, 3435, 3515, 3830], "bonded_neighbours_Å": {"Si74": "O50 1.61, O67 1.61, O69 1.62, N113 1.73", "O98": "H102 0.96, H114 1.00", "N113": "H115 1.02, H116 1.02, Si74 1.73", "H114": "O98 1.00"}, "bader_charges_e": {"Si74": 3.22, "O98": -1.3, "N113": -1.65, "H114": 0.65}, "gap_eV": {"r²SCAN+rVV10": 6.42, "HSE06-D3(BJ)": 7.28}, "dipole_e_Å": 0.29}, {"state": "the surface after the step", "is": "a minimum", "lengths_Å": {"Si74–N113": 1.72}, "stiff_vibrations_per_cm": [1585, 3450, 3555], "bonded_neighbours_Å": {"Si74": "O67 1.62, O69 1.62, O50 1.62, N113 1.72", "N113": "H115 1.01, H116 1.02, Si74 1.72"}, "bader_charges_e": {"Si74": 3.21, "N113": -1.67}, "gap_eV": {"r²SCAN+rVV10": 6.02, "HSE06-D3(BJ)": 6.89}, "band_edges_from_the_vacuum_eV": {"r²SCAN+rVV10": {"highest_filled": -7.4, "lowest_empty": -1.38}, "HSE06-D3(BJ)": {"highest_filled": -8.19, "lowest_empty": -1.3}}, "dipole_e_Å": 0.13}, {"state": "the leaving gas", "is": "a molecule of H₂O", "lengths_Å": {"H114–O98": 0.96}, "stiff_vibrations_per_cm": [1635, 3780, 3884], "bonded_neighbours_Å": {"O98": "H114 0.96, H102 0.96", "H114": "O98 0.96"}, "bader_charges_e": {"O98": -1.24, "H114": 0.61}, "homo_lumo_gap_eV": {"r²SCAN+rVV10": 7.19, "HSE06-D3(BJ)": 7.96}}]}, "structures": {"about": "Positions in Å of the reacting groups and the atoms that hold them, with the vacuum along +z. The slab is periodic in its plane, so two bonded atoms may be printed a cell apart. The minima and saddles are r²SCAN+rVV10's.", "the path's start": "O50 1.93 11.65 11.50; O67 -0.32 10.24 12.17; O69 1.89 9.26 12.25; Si74 1.20 10.74 12.67; O98 0.62 12.02 13.68; H102 -0.21 12.36 13.30; N113 2.30 10.47 14.30; H114 1.83 10.86 15.11; H115 2.51 9.49 14.45; H116 3.22 10.94 14.24", "the saddle": "O50 1.71 11.87 11.53; O67 -0.40 10.33 12.35; O69 1.91 9.35 11.96; Si74 1.17 10.70 12.49; O98 0.42 12.48 13.98; H102 -0.53 12.44 14.17; N113 1.92 10.65 14.16; H114 1.32 11.44 14.59; H115 1.84 9.75 14.61; H116 2.92 10.92 14.15", "the path's end": "O50 1.72 11.75 11.43; O67 -0.35 10.18 12.08; O69 2.04 9.25 12.24; Si74 1.17 10.60 12.42; O98 -0.45 13.03 15.16; H102 -0.37 12.88 16.11; N113 1.29 11.18 14.05; H114 0.09 12.31 14.72; H115 1.22 10.42 14.72; H116 2.17 11.65 14.24"}, "notes_on_the_results": {"doubts": ["The path's start lies 0.89 eV above the adsorbed complex. No path up to it was converged, so a higher saddle may lie there. Or a much easier way may start from that complex."]}, "run_times": ["search for the step's paths with the learned potential PET-MAD and D3(BJ) (116 atoms): 5,121 s on 16 vCPUs (AMD EPYC).", "first guesses at the step's saddles with the learned potential PET-MAD and D3(BJ) (116 atoms): 441 s on 16 vCPUs (AMD EPYC).", "searches for saddles and their ends with a learned potential, and not DFT, 3 runs (116 atoms): 13 to 234 s each on one shared H100.", "relaxations with a learned potential, and not DFT, 2 runs (113 to 116 atoms): 40 to 47 s each on one shared H100.", "checks of the proposed structures with the learned potential PET-MAD and D3(BJ), 2 runs (116 atoms): 32 to 1,531 s each on 8 vCPUs (AMD EPYC).", "search for the lowest product with the learned potential PET-MAD and D3(BJ) (116 atoms): 648 s on 16 vCPUs (AMD EPYC).", "single points of a molecule or a capped cluster in HSE06-D3(BJ), ωB97M-V, r²SCAN+rVV10, in a triple-zeta basis, in PySCF, 7 runs (3 to 13 atoms): 7 to 70 s each on 8 vCPUs (AMD EPYC, Intel Xeon).", "CCSD(T) of a molecule or a capped cluster in a triple-zeta basis, with MP2 in a quadruple-zeta one, in PySCF, 7 runs (3 to 13 atoms): 6 to 111 s each on 8 vCPUs (AMD EPYC, Intel Xeon)."]}